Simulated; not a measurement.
{"material": "amorphous SiO₂/largely crystalline HfO₂ with an oxide layer of 75% Eu and 25% Pr", "family": "dipole layers between amorphous silica and largely crystalline hafnia", "design": {"dopant": "Eu", "codopant": "Pr", "share": 25}, "added_cations_1e14_per_cm2": {"Eu": 5.44, "Pr": 1.81}, "method": "Learned potentials made this structure. NEP89 quenched the two films, and PET-MAD relaxed them, and then, with every mass set to 25 u, melted the middle of the stack at 5000 K, held it at 3200 K for 4.5 ps, cooled it to 1400 K in 9 ps and then to 100 K, and relaxed it. r²SCAN in VASP at 420 eV (PAW, Γ point, dipole correction) then relaxed it for up to 12 steps, towards 0.12 eV/Å. Atoms tagged 0 stayed where the potentials put them, and those tagged 2 moved as one body. A threshold shift is the vacuum step of a blank, which is the same stack with a layer of HfO₂, less this stack's. The learned potential is poor for open 4f shells, so it melted Y in place of Eu, and only the DFT relaxation tells the two apart. There Eu is trivalent, with its 4f electrons held in the core, so their levels are left out of the gap. The learned potential is poor for open 4f shells, so it melted La in place of Pr, and only the DFT relaxation tells the two apart. There Pr is trivalent, with its 4f electrons held in the core, so their levels are left out of the gap. Our DFT code has no PAW file of Eu, Gd or Yb with 4f in the core, so VASP calculated these cells. The undoped ones are our DFT code's.", "check_against_measurements": "This method missed its check: for six elements, differences between mean shifts were 0.32 V off, where 0.25 was allowed and predicting no change gives 0.44. That supports a large change's direction, and not its size. The other quantities are unchecked. No measured shift was compared for Eu. No measured shift was compared for Pr.", "limits": "There is no silicon channel, gate metal or fixed charge, and the layer was put at the interface by hand. The potentials have no explicit long-range electrostatics. PET-MAD's energies favour large dipoles more than r²SCAN's do, so it probably exaggerates differences between layers. The slab's free faces can set its gap. The melt's height is fixed by an assumed volume for each oxide, which the added thickness mostly repeats.", "note": "This is one small glass. Its step scatters from glass to glass by 0.6 to 1.2 V, depending on the layer, so only the mean of many is a prediction. A state's shares are of its weight inside VASP's PAW spheres, and another division would give other shares.", "caution": "Some of these results are doubtful; see the notes after them.", "zero_of_the_shifts": "The blank only adds HfO₂ to HfO₂, which should shift nothing, yet its vacuum step lies 0.26 ± 0.05 V from that of the stack with no layer, for an unknown cause. So the zero of these shifts is unsure by about that much, and those from the blank were mostly more negative than the measured ones.", "threshold_shift_of_all_cells_V": {"mean": -0.383, "standard_error": 0.066, "cells": 128, "mean_from_the_stack_with_no_layer": -0.118}, "r2SCAN": {"vacuum_step_hafnia_less_silica_eV": -2.3, "slab_gap_eV": 3.479, "highest_filled_state_shares": {"O": 0.94, "Si": 0.01, "Hf": 0.0, "Eu": 0.06, "Pr": 0.0}, "lowest_empty_state_shares": {"O": 0.17, "Si": 0.0, "Hf": 0.79, "Eu": 0.02, "Pr": 0.02}, "threshold_shift_V": 0.931, "largest_force_left_eV_per_angstrom": 0.267, "dopants": {"Eu": {"effective_coordination_number": 5.13, "oxygen_bond_angstrom": 2.273, "share_of_its_oxygens_on_Si": 0.52, "share_of_its_oxygens_on_Hf": 0.48}, "Pr": {"effective_coordination_number": 4.02, "oxygen_bond_angstrom": 2.36, "share_of_its_oxygens_on_Si": 0.38, "share_of_its_oxygens_on_Hf": 0.5}}, "Si_O_Si_bridges": 40, "oxygens_on_one_Si": 16, "O_O_bonds": 0}, "structure_from_the_learned_potentials": {"cell_angstrom": [10.5, 10.5, 29.0], "elements": "O O Si O O O O Si Si O O Si O O O Si O O Si Si Si O O Si O O O Si O O Si Si O O O O O Si Si O O O Si Si O O Si O O Si O O O O O O O O O Si O Si Si O O O O Si Si O O Si Hf O O O Hf Hf O O O Hf O Hf O Hf Hf O O Hf Hf O O O O Hf O O O O Hf Hf O Hf Hf O O O O O O O O O Hf Hf Hf Hf O O O O O Hf O O Hf O O O O Hf O O O Hf Hf O O O Hf O O O Eu Eu Eu O O O O O Eu Pr O O O O O O Eu Pr Eu O", "tags": "10001011101011000110110111110011001110110101000100010101111001010000100011221212111121222222212221121212211211221112122212211111111212221122122111111111111111111111", "positions_angstrom": [[0.36, 0.128, 17.923], [0.514, 7.755, 7.945], [7.578, 5.099, 5.984], [5.448, 2.96, 7.338], [3.557, 4.131, 15.541], [6.96, 9.418, 5.766], [1.447, 7.147, 11.468], [0.787, 4.262, 12.393], [2.782, 0.464, 9.487], [1.35, 4.02, 5.399], [4.535, 1.749, 12.421], [0.034, 3.964, 6.384], [1.467, 1.33, 9.991], [8.132, 9.768, 10.143], [3.249, 5.728, 5.629], [6.077, 6.374, 8.237], [7.47, 6.648, 5.41], [10.027, 6.242, 9.845], [0.742, 1.396, 11.436], [3.808, 7.034, 6.394], [7.786, 1.502, 14.741], [7.393, 2.702, 13.743], [5.039, 7.69, 5.565], [1.942, 4.082, 15.423], [2.007, 4.624, 11.407], [10.23, 0.154, 11.595], [7.467, 1.838, 10.141], [5.619, 6.256, 11.352], [6.71, 7.757, 7.67], [0.316, 5.029, 7.575], [7.897, 0.613, 9.225], [3.448, 0.602, 12.429], [4.504, 6.445, 7.767], [2.979, 3.756, 7.47], [0.093, 8.365, 14.849], [3.419, 10.4, 10.908], [1.437, 5.409, 16.268], [4.164, 3.02, 8.295], [10.353, 6.794, 11.347], [1.414, 4.209, 13.896], [4.05, 3.232, 5.147], [2.075, 6.069, 9.204], [5.555, 2.891, 5.731], [4.995, 3.856, 16.31], [9.461, 0.794, 8.577], [3.743, 1.508, 8.703], [9.966, 0.881, 7.048], [9.47, 1.334, 14.798], [0.534, 10.145, 6.735], [2.902, 4.169, 5.879], [2.411, 9.718, 8.475], [6.231, 6.354, 9.843], [6.595, 4.036, 5.219], [6.173, 4.851, 12.014], [0.008, 2.388, 6.771], [8.09, 9.97, 12.831], [6.074, 7.344, 12.445], [3.994, 6.349, 11.166], [1.858, 1.118, 12.613], [0.559, 6.25, 8.586], [9.084, 4.483, 5.818], [8.937, 9.637, 11.54], [1.488, 8.949, 7.389], [4.621, 3.698, 9.674], [8.576, 0.774, 6.238], [6.12, 1.372, 5.556], [6.996, 5.216, 7.519], [7.029, 0.372, 6.492], [2.484, 6.054, 10.773], [2.605, 8.134, 6.503], [6.599, 0.377, 8.117], [6.583, 7.89, 6.046], [1.51, 5.542, 18.464], [2.87, 9.018, 20.067], [6.391, 5.519, 23.845], [1.472, 0.271, 22.039], [4.105, 3.824, 19.715], [2.583, 9.018, 22.321], [5.982, 4.86, 15.533], [9.249, 3.769, 21.841], [5.324, 8.611, 15.585], [6.882, 1.805, 18.161], [0.309, 7.276, 17.965], [9.272, 3.68, 19.712], [3.949, 2.021, 23.81], [1.68, 9.079, 18.27], [10.497, 0.267, 23.427], [4.002, 0.272, 21.845], [9.198, 2.02, 23.801], [2.586, 2.021, 22.33], [7.833, 5.518, 22.318], [9.196, 5.523, 23.797], [6.392, 9.014, 23.846], [0.058, 5.456, 19.84], [1.14, 2.019, 23.853], [5.248, 0.265, 23.43], [4.0, 3.768, 21.846], [5.528, 7.308, 18.104], [2.638, 3.871, 18.314], [6.718, 3.766, 22.039], [4.205, 7.294, 19.779], [5.246, 7.266, 23.424], [5.339, 2.161, 19.482], [5.247, 3.767, 23.431], [7.835, 2.018, 22.323], [8.074, 5.564, 20.172], [2.817, 5.574, 20.188], [1.469, 3.769, 22.04], [7.682, 3.811, 18.327], [8.098, 0.111, 18.221], [9.247, 7.267, 21.834], [6.719, 0.267, 22.036], [5.048, 4.512, 17.833], [5.412, 9.033, 20.008], [9.71, 2.997, 16.12], [10.494, 3.768, 23.429], [6.822, 8.956, 18.573], [2.583, 5.52, 22.324], [1.139, 5.521, 23.847], [9.251, 0.272, 21.839], [5.384, 5.54, 20.061], [3.997, 7.266, 21.84], [6.392, 2.015, 23.85], [4.267, 0.333, 19.699], [8.103, 7.219, 18.118], [0.022, 1.991, 19.911], [9.542, 0.215, 19.673], [8.018, 1.948, 20.059], [10.364, 3.676, 17.937], [2.865, 7.133, 18.215], [7.851, 2.195, 16.342], [10.494, 7.268, 23.421], [8.102, 8.927, 20.161], [1.466, 7.269, 22.029], [3.949, 9.016, 23.796], [7.833, 9.017, 22.316], [6.741, 5.604, 18.587], [2.937, 2.023, 20.214], [6.717, 7.268, 22.028], [1.141, 9.015, 23.846], [9.517, 7.273, 19.689], [9.198, 9.019, 23.791], [3.947, 5.521, 23.801], [9.302, 4.619, 15.237], [5.888, 2.827, 11.17], [7.422, 4.967, 13.923], [9.795, 6.765, 15.896], [10.13, 5.468, 12.353], [7.967, 6.95, 14.789], [6.735, 0.289, 14.957], [0.15, 8.98, 19.862], [9.469, 8.075, 11.702], [4.634, 0.136, 15.809], [3.9, 7.111, 16.078], [5.628, 0.051, 17.979], [2.513, 9.042, 16.345], [1.315, 2.653, 15.964], [0.142, 2.858, 11.872], [5.238, 2.282, 16.553], [3.518, 10.254, 13.836], [1.567, 1.986, 18.385], [0.965, 10.223, 14.687], [6.902, 8.622, 13.959], [3.001, 0.296, 18.169]]}, "structure_after_r2SCAN": {"cell_angstrom": [10.5, 10.5, 29.0], "elements": "O O Si O O O O Si Si O O Si O O O Si O O Si Si Si O O Si O O O Si O O Si Si O O O O O Si Si O O O Si Si O O Si O O Si O O O O O O O O O Si O Si Si O O O O Si Si O O Si Hf O O O Hf Hf O O O Hf O Hf O Hf Hf O O Hf Hf O O O O Hf O O O O Hf Hf O Hf Hf O O O O O O O O O Hf Hf Hf Hf O O O O O Hf O O Hf O O O O Hf O O O Hf Hf O O O Hf O O O Eu Eu Eu O O O O O Eu Pr O O O O O O Eu Pr Eu O", "tags": "10001011101011000110110111110011001110110101000100010101111001010000100011221212111121222222212221121212211211221112122212211111111212221122122111111111111111111111", "positions_angstrom": [[0.12, -0.218, 17.481], [0.514, 7.755, 7.945], [7.578, 5.099, 5.984], [5.448, 2.96, 7.338], [3.411, 3.806, 15.166], [6.96, 9.418, 5.766], [1.32, 7.002, 11.538], [0.572, 4.108, 12.158], [2.755, 0.476, 9.435], [1.35, 4.02, 5.399], [4.416, 1.347, 12.882], [0.034, 3.964, 6.384], [1.4, 1.267, 9.917], [8.15, 9.599, 9.934], [3.249, 5.728, 5.629], [6.077, 6.374, 8.237], [7.47, 6.648, 5.41], [9.975, 6.218, 9.786], [0.598, 1.274, 11.317], [3.808, 7.034, 6.394], [7.655, 1.268, 14.37], [7.157, 2.444, 13.39], [5.039, 7.69, 5.565], [1.803, 3.811, 15.102], [1.773, 4.494, 11.153], [10.177, -0.039, 11.494], [7.464, 1.665, 10.222], [5.504, 5.998, 11.296], [6.71, 7.757, 7.67], [0.316, 5.029, 7.575], [7.902, 0.543, 9.191], [3.22, 0.378, 12.44], [4.504, 6.445, 7.767], [2.979, 3.756, 7.47], [-0.696, 8.393, 14.403], [3.422, 10.446, 10.856], [1.347, 5.149, 15.943], [4.164, 3.02, 8.295], [10.216, 6.704, 11.312], [1.295, 4.021, 13.596], [4.05, 3.232, 5.147], [2.075, 6.15, 9.196], [5.555, 2.891, 5.731], [4.825, 3.631, 15.976], [9.461, 0.794, 8.577], [3.743, 1.508, 8.703], [9.966, 0.881, 7.048], [9.334, 1.152, 14.412], [0.534, 10.145, 6.735], [2.902, 4.169, 5.879], [2.411, 9.718, 8.475], [6.141, 6.32, 9.845], [6.595, 4.036, 5.219], [5.966, 4.53, 11.821], [0.008, 2.388, 6.771], [7.837, 9.982, 12.549], [6.12, 6.912, 12.495], [3.872, 6.21, 11.261], [1.701, 1.071, 12.524], [0.559, 6.25, 8.586], [9.084, 4.483, 5.818], [8.822, 9.527, 11.397], [1.488, 8.949, 7.389], [4.574, 3.617, 9.723], [8.576, 0.774, 6.238], [6.12, 1.372, 5.556], [6.996, 5.216, 7.519], [7.029, 0.372, 6.492], [2.378, 5.961, 10.764], [2.605, 8.134, 6.503], [6.599, 0.377, 8.117], [6.583, 7.89, 6.046], [1.296, 5.238, 18.121], [2.62, 8.731, 19.665], [6.134, 5.23, 23.408], [1.215, -0.018, 21.602], [3.902, 3.54, 19.308], [2.326, 8.729, 21.884], [5.771, 4.696, 15.26], [8.992, 3.48, 21.403], [5.214, 8.446, 15.346], [6.684, 1.533, 17.758], [0.1, 6.968, 17.649], [9.036, 3.417, 19.294], [3.692, 1.732, 23.372], [1.418, 8.737, 17.898], [10.24, -0.021, 22.989], [3.745, -0.017, 21.408], [8.941, 1.732, 23.363], [2.329, 1.732, 21.892], [7.576, 5.229, 21.88], [8.939, 5.235, 23.359], [6.136, 8.725, 23.408], [-0.189, 5.166, 19.474], [0.883, 1.73, 23.416], [4.991, -0.024, 22.993], [3.743, 3.479, 21.408], [5.292, 7.012, 17.708], [2.434, 3.593, 17.93], [6.462, 3.478, 21.601], [3.987, 7.003, 19.37], [4.989, 6.977, 22.986], [5.099, 1.89, 19.066], [4.99, 3.478, 22.994], [7.578, 1.729, 21.886], [7.835, 5.278, 19.77], [2.578, 5.284, 19.791], [1.212, 3.48, 21.602], [7.447, 3.55, 17.951], [7.874, -0.182, 17.779], [8.99, 6.979, 21.397], [6.462, -0.022, 21.598], [4.802, 4.262, 17.494], [5.158, 8.75, 19.563], [9.558, 2.783, 15.738], [10.237, 3.48, 22.991], [6.566, 8.687, 18.131], [2.326, 5.232, 21.886], [0.882, 5.232, 23.41], [8.994, -0.016, 21.401], [5.158, 5.27, 19.673], [3.74, 6.977, 21.402], [6.135, 1.726, 23.412], [4.033, 0.046, 19.252], [7.851, 6.96, 17.797], [-0.265, 1.691, 19.465], [9.272, -0.089, 19.246], [7.764, 1.657, 19.642], [10.17, 3.475, 17.552], [2.659, 6.828, 17.838], [7.726, 1.996, 15.98], [10.237, 6.979, 22.983], [7.841, 8.679, 19.744], [1.209, 6.98, 21.591], [3.692, 8.728, 23.358], [7.576, 8.729, 21.878], [6.516, 5.34, 18.186], [2.712, 1.702, 19.79], [6.46, 6.979, 21.591], [0.884, 8.727, 23.408], [9.26, 6.984, 19.303], [8.941, 8.73, 23.354], [3.691, 5.232, 23.364], [9.246, 4.364, 14.8], [5.722, 2.411, 11.276], [7.269, 4.809, 13.639], [9.761, 6.557, 15.519], [9.932, 5.332, 12.226], [7.738, 6.588, 14.874], [6.653, 0.056, 14.741], [-0.113, 8.7, 19.466], [9.275, 7.947, 11.664], [4.501, 0.023, 15.323], [3.746, 6.875, 15.734], [5.411, -0.173, 17.612], [2.001, 8.514, 15.936], [1.146, 2.382, 15.6], [-0.091, 2.712, 11.667], [5.136, 2.075, 16.218], [3.045, 9.77, 13.621], [1.344, 1.669, 17.962], [0.694, 10.013, 14.488], [7.045, 8.385, 13.888], [2.8, -0.08, 17.681]]}, "notes_on_the_results": {"known_limit": "Where our DFT code holds a lanthanide's 4f shell in the core, it uses pslibrary's PAW files with an added f projector. That projector was set by agreement with VASP, so a repeat in VASP isn't wholly independent. "}, "run_times": ["melt and quench of 2 cells with the learned potential PET-MAD, 64 runs (164 atoms): 2,054 to 5,279 s each on 4 vCPUs (AMD EPYC, Intel Xeon).", "r²SCAN relaxation in VASP, 128 runs (164 atoms): 1,186 to 5,922 s each on 16 vCPUs (AMD EPYC, Intel Xeon).", "HSE06 single point in VASP, 4 runs (164 atoms): 1,214 to 2,394 s each on 16 vCPUs (AMD EPYC)."]}